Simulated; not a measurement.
{"formula": "BaNi2Sb2", "space_group": "P2_1/m", "property": "relaxed structure and formation energy", "method": {"name": "r²SCAN", "program": "dft", "known_error": "On compounds other than oxides and halides in our tests, it missed measured formation enthalpies by 0.06 eV per atom and volumes by 1.6% on average. Its competing phases and elements may have used any of our builds. Put on one zero, their energies agreed within 0.13 meV per atom in nine of ten, but about one magnetic run in fifty ended in another state."}, "notes": ["A learned potential took the relaxation's first steps, and DFT finished it. No distortion of lower symmetry was looked for, except any that an order of spins or orbitals brings, so the crystal may be unstable against one.", "The values with spin–orbit coupling rest on a further run, with no atom moved. All the others leave it out.", "The hull is built from a list of measured and predicted phases of these elements, in the same method. Most of those were relaxed by a learned potential and then loosely by DFT, which in a few left the potential's cell as it was.", "In our tests the cohesive energies of 22 transition metals missed by 0.4 eV per atom on average, and a compound carries its elements' errors in proportion.", "The states at the Fermi level are averaged over about 0.1 eV.", "A label such as Ni1 counts that element's sites, in the structure's order.", "The formation energy is relative to bcc Ba, ferromagnetic fcc Ni and rhombohedral Sb."], "values": {"formation_energy_eV_per_atom": -0.561, "energy_above_hull_meV_per_atom": 40, "cohesive_energy_eV_per_atom": 3.85, "band_gap_eV": 0.0, "states_at_fermi_level_per_eV_per_atom": 0.65, "unenhanced_sommerfeld_coefficient_mJ_per_K2_per_mol_of_atoms": 1.53, "density_g_per_cm3": 7.53, "volume_Å3_per_atom": 21.96, "magnetic_order": "none", "formation_energy_with_spin_orbit_eV_per_atom": -0.559, "band_gap_with_spin_orbit_eV": 0.0, "states_at_fermi_level_with_spin_orbit_per_eV_per_atom": 0.66, "dimensions_of_bonding": 3, "is_polar": false, "nearest_neighbours_Å": {"Ni–Sb": 2.57, "Ba–Ni": 3.29}, "neighbours": {"Ba": "8 Ni at 3.29 to 3.56 Å and 8 Sb at 3.47 to 3.53 Å [1 more Sb at 3.78 Å]", "Ni1": "5 Sb (3 at 2.60, 1 at 2.61 and 1 at 2.73 Å) and 4 Ba (2 at 3.55 and 2 at 3.56 Å)", "Ni2": "4 Sb (1 at 2.57, 2 at 2.62 and 1 at 2.67 Å), 2 Ni at 3.05 Å and 4 Ba (1 at 3.29, 2 at 3.42 and 1 at 3.55 Å) [2 more Ni at 3.46 Å]", "Sb1": "5 Ni at 2.57 to 2.73 Å and 4 Ba (2 at 3.47 and 2 at 3.52 Å) [1 more Ba at 3.78 Å]", "Sb2": "4 Ni (3 at 2.60 and 1 at 2.61 Å), 4 Sb at 3.25 Å and 4 Ba (1 at 3.51, 2 at 3.52 and 1 at 3.53 Å)"}, "lowest_mixture_of_other_formulas": [{"formula": "BaSb", "space_group": "P-62m", "share_of_atoms": 0.4, "formation_energy_eV_per_atom": -1.234, "structure_is_from": "OQMD"}, {"formula": "NiSb", "space_group": "P6_3/mmc", "share_of_atoms": 0.4, "formation_energy_eV_per_atom": -0.255, "structure_is_from": "the Materials Project"}, {"formula": "Ni", "share_of_atoms": 0.2}], "energy_above_that_mixture_meV_per_atom": 35}, "structure": {"cell": {"a": 4.605, "b": 4.587, "c": 10.399, "beta": 90.68}, "sites": [["Ba", "2e", 0.2459, 0.25, 0.2434], ["Ni", "2e", 0.2519, 0.25, 0.6173], ["Ni", "2e", 0.7818, 0.25, 0.0006], ["Sb", "2e", 0.2657, 0.25, 0.8802], ["Sb", "2e", 0.7495, 0.25, 0.4996]], "relaxed_in": "r²SCAN", "before_relaxation": {"source": "a calculated one from the Open Quantum Materials Database", "space_group": "P2_1/m", "cell": {"a": 4.633, "b": 4.607, "c": 10.465, "beta": 90.74}, "sites": [["Ba", "2e", 0.2445, 0.25, 0.2426], ["Ni", "2e", 0.2525, 0.25, 0.6211], ["Ni", "2e", 0.7824, 0.25, 0.0004], ["Sb", "2e", 0.2679, 0.25, 0.8804], ["Sb", "2e", 0.7495, 0.25, 0.5002]]}}, "notes_on_the_results": {"notes": ["The crystal lies 40 meV per atom above another structure of this formula, one built by analogy with a form of BaNi₂As₂, in space group C2/m. That structure has a formation energy of −0.601 eV per atom and 23.2 Å³ per atom, and is listed with 5 atoms in its primitive cell. On its own mesh of k-points, that structure's gap is zero in r²SCAN.", "No lower state came from starting with parallel or opposed spins."]}, "run_times": {"relaxation_and_ground_state": ["The learned potential PET-OMat, first guess at the structure, which DFT may not use (10 atoms): 9 s on 4 vCPUs (AMD EPYC).", "r²SCAN single point, 2 runs (10 atoms): 20 s (144 k-points, light settings) and 26 s (50 k-points, spin-polarised) on 4 vCPUs (Intel Xeon).", "r²SCAN single point, 9 runs: from 8 s (10 atoms, 144 k-points, spin-polarised, light settings) to 17 s (20 atoms, 72 k-points, spin-polarised, light settings) on 16 vCPUs, summing to 1.7 min.", "r²SCAN relaxation (10 atoms, 168 k-points, 6 steps): 13 s on 16 vCPUs (AMD EPYC).", "r²SCAN single point with band energies (10 atoms, 196 k-points, bands at 303 k-points): 13 s on 16 vCPUs (AMD EPYC).", "r²SCAN single point with density of states (10 atoms, 96 k-points, 768-point k-mesh for the density of states): 14 s on 16 vCPUs (AMD EPYC).", "r²SCAN+SOC single point with density of states (10 atoms, 96 k-points, 768-point k-mesh for the density of states): 41 s on 16 vCPUs (AMD EPYC).", "Together these used 52 vCPU-minutes."]}}